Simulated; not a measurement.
{"material": "amorphous SiO₂/largely crystalline HfO₂ with an oxide layer of Zr", "family": "dipole layers between amorphous silica and largely crystalline hafnia", "design": {"dopant": "Zr", "codopant": null, "share": 50}, "added_cations_1e14_per_cm2": {"Zr": 7.26}, "method": "Learned potentials made this structure. NEP89 quenched the two films, and PET-MAD relaxed them, and then, with every mass set to 25 u, melted the middle of the stack at 5000 K, held it at 3200 K for 4.5 ps, cooled it to 1400 K in 9 ps and then to 100 K, and relaxed it. r²SCAN at 500 eV (PAW, Γ point, dipole correction) then relaxed it for up to 12 steps, towards 0.12 eV/Å. Atoms tagged 0 stayed where the potentials put them, and those tagged 2 moved as one body. The undoped stacks' and crystalline oxides' values were calculated beforehand in the DFT code, with the same PAW files. A threshold shift is the vacuum step of a blank, which is the same stack with a layer of HfO₂, less this stack's.", "check_against_measurements": "This method missed its check: for six elements, differences between mean shifts were 0.32 V off, where 0.25 was allowed and predicting no change gives 0.44. That supports a large change's direction, and not its size. The other quantities are unchecked. No measured shift was compared for Zr.", "limits": "There is no silicon channel, gate metal or fixed charge, and the layer was put at the interface by hand. The potentials have no explicit long-range electrostatics. PET-MAD's energies favour large dipoles more than r²SCAN's do, so it probably exaggerates differences between layers. The slab's free faces can set its gap. The melt's height is fixed by an assumed volume for each oxide, which the added thickness mostly repeats.", "note": "This is one small glass. Its step scatters from glass to glass by 0.6 to 1.2 V, depending on the layer, so only the mean of many is a prediction. A state's shares are as the DFT code divides it among the atoms, and another division would give other shares.", "zero_of_the_shifts": "The blank only adds HfO₂ to HfO₂, which should shift nothing, yet its vacuum step lies 0.26 ± 0.05 V from that of the stack with no layer, for an unknown cause. So the zero of these shifts is unsure by about that much, and those from the blank were mostly more negative than the measured ones. This layer's mean shift is negative from the blank and positive from the stack with no layer, so the calculation doesn't show which way it moves a threshold.", "threshold_shift_of_all_cells_V": {"mean": -0.075, "standard_error": 0.065, "cells": 125, "mean_from_the_stack_with_no_layer": 0.199}, "r2SCAN": {"vacuum_step_hafnia_less_silica_eV": -1.452, "slab_gap_eV": 4.316, "highest_filled_state_shares": {"O": 0.95, "Si": 0.0, "Hf": 0.02, "Zr": 0.03}, "lowest_empty_state_shares": {"O": 0.39, "Si": 0.0, "Hf": 0.57, "Zr": 0.04}, "threshold_shift_V": -0.119, "largest_force_left_eV_per_angstrom": 0.842, "dopants": {"Zr": {"effective_coordination_number": 5.38, "oxygen_bond_angstrom": 2.09, "share_of_its_oxygens_on_Si": 0.19, "share_of_its_oxygens_on_Hf": 0.74}}, "Si_O_Si_bridges": 44, "oxygens_on_one_Si": 8, "O_O_bonds": 0}, "structure_from_the_learned_potentials": {"cell_angstrom": [10.5, 10.5, 29.0], "elements": "O Si Si O O Si Si O O Si O O O O O O Si Si O O O O O Si O O O O O Si O O Si Si Si O O O O O Si O Si O O Si O Si O O O O O O Si Si Si O Si O Si O O O O O Si Si Si O O O O O O O Hf O O Hf Hf O Hf O Hf O O Hf O O O Hf O O Hf O Hf O O Hf O O O O Hf O O O Hf Hf O O O Hf O Hf O Hf O O O Hf O Hf O Hf O O O Hf O O Hf O O Hf O Hf O O O Hf O O Zr O Zr O O O Zr O O O Zr Zr O Zr O O O O O O O Zr Zr O", "tags": "011101101001001000001100111100000101100011010011010001100011010011011000122121121211212112122221111211222212211222212111211221121211122122112122111111111111111111111111", "positions_angstrom": [[3.617, 1.126, 7.292], [0.194, 2.008, 11.349], [7.807, 1.104, 11.686], [7.896, 1.009, 10.063], [2.63, 7.328, 5.466], [6.966, 4.73, 10.779], [3.046, 1.125, 11.44], [6.095, 4.151, 5.703], [9.091, 5.855, 16.604], [1.507, 3.139, 6.088], [9.418, 0.23, 5.92], [1.873, 8.334, 9.844], [2.141, 4.634, 5.85], [0.182, 6.115, 5.912], [6.243, 3.376, 10.134], [10.441, 2.784, 5.756], [6.279, 2.517, 5.893], [1.749, 6.162, 6.242], [7.219, 9.412, 6.771], [8.988, 1.961, 7.842], [3.377, 10.066, 11.764], [0.254, 3.603, 11.434], [2.459, 2.173, 5.192], [8.832, 9.543, 6.872], [7.302, 4.588, 12.346], [4.892, 8.115, 11.141], [8.626, 7.402, 11.034], [2.554, 7.51, 12.163], [9.32, 8.074, 6.476], [2.61, 7.685, 8.561], [4.846, 8.746, 6.233], [6.202, 2.205, 7.492], [6.778, 5.261, 6.693], [9.316, 7.677, 12.536], [9.443, 6.507, 6.848], [10.492, 1.296, 9.898], [6.706, 2.07, 12.357], [1.699, 2.822, 7.683], [9.465, 6.393, 8.479], [7.808, 2.2, 5.441], [1.257, 7.669, 11.201], [6.096, 6.031, 10.341], [3.26, 8.761, 6.009], [0.457, 6.352, 10.62], [5.09, 1.649, 5.176], [9.194, 1.832, 6.218], [3.046, 1.586, 9.84], [3.81, 8.569, 12.25], [9.324, 9.931, 8.371], [8.581, 4.908, 10.309], [3.969, 6.852, 8.875], [2.619, 8.9, 7.487], [6.53, 4.688, 8.193], [3.628, 9.719, 16.392], [5.401, 2.155, 13.318], [3.077, 2.262, 8.32], [6.088, 8.315, 7.139], [6.265, 6.781, 6.648], [9.411, 6.308, 10.074], [1.529, 1.362, 11.985], [3.602, 1.123, 5.662], [4.099, 1.977, 12.341], [8.343, 5.433, 6.349], [1.749, 6.509, 7.849], [7.504, 10.168, 12.298], [0.17, 8.51, 12.083], [5.746, 3.326, 8.57], [9.17, 0.907, 9.058], [5.264, 7.305, 9.811], [5.972, 8.356, 8.771], [3.092, 10.142, 5.159], [4.138, 3.494, 8.42], [1.161, 0.596, 18.033], [0.236, 7.818, 21.818], [0.285, 9.569, 23.772], [6.52, 7.795, 18.223], [1.651, 9.567, 22.298], [3.715, 7.668, 17.934], [6.588, 9.529, 20.24], [6.899, 2.56, 22.316], [10.455, 7.851, 19.774], [5.488, 0.815, 21.828], [7.804, 2.376, 18.197], [4.024, 2.724, 19.74], [9.491, 4.311, 23.408], [8.467, 4.216, 18.726], [8.343, 9.565, 23.838], [10.208, 4.141, 19.806], [1.395, 6.199, 20.112], [8.011, 4.31, 22.029], [4.391, 8.47, 13.761], [6.899, 6.061, 22.316], [3.086, 9.565, 23.832], [8.345, 6.064, 23.838], [1.65, 2.566, 22.295], [3.678, 0.867, 18.245], [5.145, 7.708, 19.708], [4.096, 9.488, 19.784], [8.988, 0.558, 17.978], [6.903, 9.562, 22.311], [1.328, 2.473, 20.041], [1.405, 9.542, 20.14], [5.529, 2.56, 23.788], [5.484, 4.31, 21.83], [1.649, 6.067, 22.297], [2.765, 7.817, 22.014], [9.353, 6.151, 19.814], [8.014, 7.812, 22.024], [9.489, 7.813, 23.408], [5.18, 4.39, 19.644], [3.992, 6.017, 19.837], [5.485, 7.806, 21.829], [8.344, 2.56, 23.841], [9.492, 0.814, 23.406], [5.53, 6.059, 23.788], [2.69, 9.529, 18.301], [0.234, 4.316, 21.816], [5.073, 0.943, 19.787], [1.168, 7.918, 18.1], [1.195, 2.51, 16.346], [0.287, 2.566, 23.773], [2.469, 2.59, 18.036], [6.543, 2.534, 20.001], [4.232, 4.314, 23.41], [5.529, 9.563, 23.779], [2.403, 6.057, 18.338], [6.309, 9.279, 15.852], [2.768, 0.815, 22.012], [9.28, 2.304, 19.876], [4.233, 7.813, 23.41], [9.225, 2.766, 16.81], [6.593, 6.062, 20.184], [0.008, 0.731, 19.727], [2.764, 4.319, 22.014], [0.285, 6.064, 23.774], [7.455, 9.949, 14.267], [0.239, 0.82, 21.816], [4.234, 0.813, 23.408], [0.234, 9.435, 15.927], [0.971, 4.318, 18.247], [8.016, 0.813, 22.021], [7.858, 6.09, 18.341], [3.087, 2.566, 23.824], [3.087, 6.068, 23.829], [5.069, 4.121, 16.15], [8.559, 8.322, 13.816], [7.732, 9.478, 18.614], [3.549, 4.417, 17.814], [1.291, 6.074, 16.337], [9.265, 1.742, 12.175], [10.477, 4.266, 16.196], [6.159, 4.854, 17.909], [5.304, 3.469, 14.241], [8.739, 0.62, 15.048], [9.317, 4.337, 12.655], [10.413, 7.576, 16.428], [9.28, 9.541, 20.025], [5.051, 0.851, 16.401], [6.367, 2.545, 16.727], [4.863, 6.108, 15.73], [3.815, 2.428, 16.315], [6.31, 0.521, 18.166], [9.767, 6.213, 13.087], [9.082, 7.975, 18.009], [10.026, 3.79, 14.384], [10.277, 0.944, 16.311], [4.694, 8.062, 15.706], [5.626, 0.861, 14.37]]}, "structure_after_r2SCAN": {"cell_angstrom": [10.5, 10.5, 29.0], "elements": "O Si Si O O Si Si O O Si O O O O O O Si Si O O O O O Si O O O O O Si O O Si Si Si O O O O O Si O Si O O Si O Si O O O O O O Si Si Si O Si O Si O O O O O Si Si Si O O O O O O O Hf O O Hf Hf O Hf O Hf O O Hf O O O Hf O O Hf O Hf O O Hf O O O O Hf O O O Hf Hf O O O Hf O Hf O Hf O O O Hf O Hf O Hf O O O Hf O O Hf O O Hf O Hf O O O Hf O O Zr O Zr O O O Zr O O O Zr Zr O Zr O O O O O O O Zr Zr O", "tags": "011101101001001000001100111100000101100011010011010001100011010011011000122121121211212112122221111211222212211222212111211221121211122122112122111111111111111111111111", "positions_angstrom": [[3.617, 1.126, 7.292], [0.128, 1.789, 11.384], [7.805, 0.856, 11.664], [7.904, 1.023, 10.041], [2.63, 7.328, 5.466], [6.943, 4.708, 10.728], [3.024, 1.044, 11.34], [6.095, 4.151, 5.703], [8.263, 5.372, 16.08], [1.507, 3.139, 6.088], [9.418, 0.23, 5.92], [1.805, 8.245, 9.857], [2.141, 4.634, 5.85], [0.182, 6.115, 5.912], [6.218, 3.354, 10.135], [10.441, 2.784, 5.756], [6.279, 2.517, 5.893], [1.749, 6.162, 6.242], [7.219, 9.412, 6.771], [8.988, 1.961, 7.842], [3.335, 9.998, 11.754], [0.04, 3.39, 11.411], [2.459, 2.173, 5.192], [8.832, 9.543, 6.872], [7.299, 4.63, 12.294], [4.821, 8.056, 11.098], [8.589, 7.179, 11.103], [2.48, 7.498, 12.223], [9.32, 8.074, 6.476], [2.61, 7.685, 8.561], [4.846, 8.746, 6.233], [6.202, 2.205, 7.492], [6.778, 5.261, 6.693], [9.237, 7.614, 12.569], [9.443, 6.507, 6.848], [10.522, 1.217, 9.866], [6.818, 1.935, 12.378], [1.699, 2.822, 7.683], [9.465, 6.393, 8.479], [7.808, 2.2, 5.441], [1.2, 7.618, 11.234], [6.109, 6.028, 10.302], [3.26, 8.761, 6.009], [0.405, 6.232, 10.727], [5.09, 1.649, 5.176], [9.194, 1.832, 6.218], [2.971, 1.485, 9.756], [3.784, 8.51, 12.234], [9.324, 9.931, 8.371], [8.557, 4.811, 10.209], [3.969, 6.852, 8.875], [2.619, 8.9, 7.487], [6.53, 4.688, 8.193], [3.136, 9.22, 16.012], [5.366, 2.012, 13.106], [3.077, 2.262, 8.32], [6.088, 8.315, 7.139], [6.265, 6.781, 6.648], [9.4, 6.206, 10.049], [1.556, 1.31, 11.968], [3.602, 1.123, 5.662], [4.176, 1.948, 12.003], [8.343, 5.433, 6.349], [1.749, 6.509, 7.849], [7.192, 9.912, 12.009], [0.056, 8.466, 12.054], [5.746, 3.326, 8.57], [9.176, 0.903, 9.048], [5.265, 7.29, 9.783], [5.972, 8.356, 8.771], [3.092, 10.142, 5.159], [4.138, 3.494, 8.42], [0.42, 0.095, 17.604], [-0.534, 7.31, 21.338], [-0.486, 9.061, 23.293], [5.617, 7.242, 17.605], [0.88, 9.059, 21.818], [2.968, 7.194, 17.542], [5.872, 8.856, 19.704], [6.129, 2.052, 21.836], [9.682, 7.38, 19.265], [4.718, 0.307, 21.348], [7.077, 1.839, 17.802], [3.228, 2.275, 19.33], [8.721, 3.804, 22.928], [7.751, 3.732, 18.182], [7.573, 9.057, 23.358], [9.426, 3.652, 19.371], [0.611, 5.701, 19.65], [7.24, 3.802, 21.55], [4.559, 8.372, 13.655], [6.129, 5.554, 21.836], [2.316, 9.057, 23.352], [7.575, 5.557, 23.358], [0.88, 2.058, 21.815], [2.917, 0.458, 17.742], [4.377, 7.245, 19.271], [3.334, 9.06, 19.301], [8.243, 0.05, 17.523], [6.132, 9.054, 21.832], [0.548, 1.98, 19.577], [0.648, 9.05, 19.678], [4.759, 2.053, 23.309], [4.714, 3.802, 21.35], [0.879, 5.559, 21.818], [1.995, 7.31, 21.534], [8.581, 5.661, 19.336], [7.244, 7.304, 21.545], [8.719, 7.306, 22.928], [4.394, 3.946, 19.203], [3.222, 5.551, 19.432], [4.715, 7.298, 21.349], [7.574, 2.052, 23.362], [8.721, 0.306, 22.927], [4.76, 5.551, 23.309], [1.926, 9.074, 17.818], [-0.536, 3.808, 21.337], [4.258, 0.528, 19.342], [0.422, 7.463, 17.63], [0.456, 2.032, 15.958], [-0.484, 2.059, 23.294], [1.694, 2.138, 17.588], [5.766, 2.099, 19.582], [3.462, 3.807, 22.93], [4.758, 9.055, 23.299], [1.607, 5.603, 17.89], [5.998, 9.018, 15.784], [1.998, 0.307, 21.532], [8.501, 1.814, 19.446], [3.462, 7.306, 22.93], [8.444, 2.217, 16.349], [5.842, 5.6, 19.705], [-0.777, 0.206, 19.257], [1.993, 3.811, 21.534], [-0.485, 5.557, 23.295], [6.768, 9.502, 13.911], [-0.532, 0.312, 21.336], [3.464, 0.306, 22.929], [-0.358, 8.959, 15.5], [0.205, 3.824, 17.842], [7.246, 0.305, 21.542], [7.114, 5.605, 17.858], [2.317, 2.058, 23.345], [2.317, 5.56, 23.35], [4.352, 3.784, 15.775], [8.193, 8.053, 13.709], [6.932, 8.975, 17.992], [2.783, 3.958, 17.409], [0.487, 5.558, 15.993], [9.346, 1.147, 12.188], [9.636, 3.78, 15.942], [5.377, 4.466, 17.486], [5.158, 3.321, 14.001], [8.072, 0.209, 14.621], [9.307, 4.497, 12.517], [9.653, 7.074, 15.784], [8.515, 9.032, 19.501], [4.369, 0.527, 15.99], [5.572, 2.165, 16.465], [4.2, 5.775, 15.357], [3.113, 2.043, 15.749], [5.556, 0.119, 17.822], [9.842, 6.303, 13.404], [8.29, 7.466, 17.467], [9.536, 3.398, 14.053], [9.581, 0.425, 15.848], [4.374, 7.633, 15.729], [5.245, 0.646, 14.061]]}, "run_times": ["melt and quench of 2 cells with the learned potential PET-MAD, 64 runs (168 atoms): 2,068 to 5,684 s each on 4 vCPUs (AMD EPYC, Intel Xeon).", "r²SCAN relaxation, 127 runs (168 atoms): 86 to 1,013 s each on 16 vCPUs (AMD EPYC, Intel Xeon).", "HSE06 single point, 4 runs (168 atoms): 453 to 601 s each on 16 vCPUs (AMD EPYC)."]}